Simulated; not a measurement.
{"formula": "RbPaF6", "space_group": "Cmme", "property": "band gap", "method": {"name": "HSE06, without phonons or spin–orbit coupling, but for the values that name the coupling", "program": "dft", "known_error": "In our three tests on gaps that end in an empty f level, HSE06 without spin–orbit coupling lay 0 to 1.1 eV above the measured optical gap."}, "notes": ["The change that spin–orbit coupling makes to the gap is from HSE06 made self-consistent with it.", "Coordinates of k are in the reciprocal axes of the conventional cell.", "The remaining notes are on the crystal's structure and ground state.", "Few compounds of Pa have been made, so a missing competing phase is likelier than usual."], "values": {"band_gap_eV": 6.38, "gap_type": "direct", "valence_top_at": "zone-boundary point k = (0, 1, 0)", "conduction_bottom_at": "zone-boundary point k = (0, 1, 0)", "least_direct_gap_eV": 6.38, "band_gap_with_spin_orbit_eV": 6.15, "least_direct_gap_with_spin_orbit_eV": 6.15}, "structure": {"cell": {"a": 7.912, "b": 10.804, "c": 6.902}, "sites": [["Rb", "4g", 0, 0.25, 0.4826], ["Pa", "4e", 0.25, 0.25, 0], ["F", "8m", 0, 0.1406, 0.0379], ["F", "16o", 0.2239, 0.1341, 0.7552]], "relaxed_in": "r²SCAN+rVV10", "starting_structure": "a calculated one from the Materials Project"}, "ground_state": {"method": "r²SCAN+rVV10", "program": "dft", "energy_above_hull_meV_per_atom": 123, "band_gap_eV": 4.59, "band_gap_with_spin_orbit_eV": 4.41, "magnetic_order": "none"}, "notes_on_the_results": {"notes": ["The valence bands are as high at the zone-boundary point k = (0, 0, 0.5), to within 0.01 eV.", "The remaining notes are on the crystal's structure and ground state.", "The crystal lies 123 meV per atom above another structure of this formula, one from our own calculations in space group Cmme too but with its atoms arranged differently."]}, "run_times": {"this_property": ["HSE06 single point with band energies, 2 runs (16 atoms, 3×3×3 k-mesh): 39 s (bands at 2 k-points) and 53 s (bands at 5 k-points) on 16 vCPUs (AMD EPYC).", "HSE06+SOC single point with band energies (16 atoms, 3×3×3 k-mesh, bands at 2 k-points): 3.1 min on 32 vCPUs (AMD EPYC).", "Together these used 2.0 vCPU-hours."]}}